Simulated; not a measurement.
{"formula": "Mg8ZnAl2", "space_group": "Immm", "property": "optical response and colour of a metal", "method": {"name": "r²SCAN", "program": "dft", "known_error": "In our tests on 21 metals, its reflectance near 633 nm missed the measured one by 4 percentage points in the median, but by 19 to 28 in copper, TiN and AuAl₂, and in an earlier test by 38 in VN."}, "notes": ["The spectrum is that of independent particles, without local fields or spin–orbit coupling. The free electrons' damping isn't calculated, but taken as 0.1 eV. The transitions between bands are smeared by 0.1 eV, and their lifetimes, which would smooth peaks and dips, are left out.", "A reflectance is a flat surface's at normal incidence, and the colour is that of its mirror reflection in daylight. They and ε are means over polarisations. The film is free-standing and has that mean ε, and the sunlight is AM1.5G. The sphere is far smaller than the wavelength, and a value for a range is a mean over photon energy.", "The lowest plasmon is taken as the first energy at which ε₁ rises through zero with an ε₂ under 2, or under 5 if that zero is sharp. The strongest peak of energy loss can lie far higher. Over 8 eV ε₁ often grazes zero, so the plasmon can be many eV wide, and another zero could have counted. Its energy hasn't been tested against measurement."], "structure": {"cell": {"a": 4.853, "b": 6.509, "c": 14.415}, "sites": [["Mg", "4g", 0, 0.2568, 0], ["Mg", "4i", 0, 0, 0.1798], ["Mg", "8l", 0, 0.2372, 0.3574], ["Zn", "2b", 0, 0.5, 0.5], ["Al", "4j", 0.5, 0, 0.3188]], "relaxed_in": "r²SCAN", "starting_structure": "a calculated one from the Alexandria database"}, "values": {"unscreened_plasma_energy_of_free_electrons_eV": 5.77, "least_unscreened_plasma_energy_over_polarisations_eV": 5.51, "polarisation_of_plasmon_and_onset": "none, as they are those of the mean ε", "lowest_plasmon_eV": 11.83, "interband_onset_eV": null, "reflectance_percent": {"450 nm": 84, "550 nm": 83, "633 nm": 81, "650 nm": 81}, "permittivity_at_633_nm": {"ε1": -34, "ε2": 31}, "interband_ε2": {"0.5 eV": 87, "0.75 eV": 41, "1 eV": 37, "1.25 eV": 75, "1.5 eV": 62, "2 eV": 28, "3 eV": 6.3, "5 eV": 1.0}, "plasmonic_quality_−ε1/ε2_at_633_nm": 1.1, "colour_CIELAB": {"L*": 93, "a*": -1, "b*": -1, "C*": 1}, "sunlight_absorbed_by_an_opaque_piece_percent": 21, "daylight_through_a_10_nm_film_percent": 12, "width_of_hyperbolic_range_eV": 0.0, "absorption_of_a_small_sphere_in_water_um2_per_um3": {"400 to 700 nm": 5.9, "700 to 1350 nm": 2.2}, "mean_interband_ε2_from_800_to_2500_nm": 57}, "ground_state": {"method": "r²SCAN", "program": "dft", "energy_above_hull_meV_per_atom": 45, "magnetic_order": "none"}, "notes_on_the_results": {"notes": ["The free electrons' plasma energy is 5.77 eV (6.1 along a, 5.5 along b and 5.7 along c). The mean ε₁ first rises through zero at 0.99 eV, but with an ε₂ of 39 that is too damped to count as a plasmon. The lowest zero that is sharp, or has little loss, is the plasmon at 11.83 eV.", "Up to 8 eV, the mean ε₂ of the transitions between bands has a local peak of 74 at 1.3 eV. It is already over 1 at 0.3 eV, the lowest energy that is looked at, so no onset is given. A clear window, in which it stays under 1 just above the plasmon, is looked for only where the plasmon lies under 5 eV.", "At 633 nm, depending on the polarisation, it reflects 83% along a, 81% along b and 80% along c, a contrast of 3 points.", "The absorption of a small sphere of it in water has no strong, clear peak between 0.5 and 5 eV, but rises to 137 μm² per μm³ by 5 eV. The sphere's plasmon needs ε₁ near −3.5 and a small ε₂.", "From 1.18 eV to 1.30 eV, ε₁ is negative for one polarisation and positive for another, and that is the widest of several such stretches. But to count as hyperbolic it has to be larger in size than ε₂ in both, and no such range is 0.05 eV wide. Within that stretch it comes nearest at 1.25 eV, where ε is −9.7 + 71i along a, 11 + 75i along b and −3.3 + 85i along c."]}, "run_times": {"this_property": ["r²SCAN single point with independent-particle optics (11 atoms, 243 k-points, 117 bands, k·p interpolation between the k-points): 86 s on 4 vCPUs (AMD EPYC)."]}}